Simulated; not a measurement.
{"formula": "Ba3SrMg2Si4O14", "space_group": "Cm", "property": "Raman spectrum", "method": {"name": "harmonic modes at Γ, from force constants, Born charges and Raman tensors by perturbation theory in r²SCAN, with Placzek's formula for a powder's areas at 532 nm and 300 K, off resonance", "program": "The DFT code, with our own scripts for the modes, their symmetries and their areas", "known_error": "In our tests on 40 insulators, half of 110 measured Raman lines were met within 1.4%, and nine in ten within 7%; the line of largest area was the one that is measured strongest in 8 of 10 crystals (whose spectra we took from memory), and no efficiency was set against a measured one."}, "notes": ["Strongest means of largest area. Widths aren't calculated, and a narrow line may stand taller.", "Only a few kinds of bond are examined in naming a mode's motion, so it may also stretch others.", "Stability away from Γ wasn't calculated.", "The remaining notes are on the crystal's structure and ground state.", "The gap in r²SCAN is typically 20 to 30% too narrow, by our tests."], "values": {"lines_allowed_by_symmetry": 69, "strongest_line_cm-1": 890, "strongest_line_percent_of_area": 19, "strongest_line_efficiency_1e-9_per_cm_per_sr": 15, "total_efficiency_1e-9_per_cm_per_sr": 79, "lines": [{"frequency_cm-1": 67, "symmetry": "A″", "area_percent_of_strongest": 21, "kinetic_energy_and_motion": "Ba 77%, Sr 18%"}, {"frequency_cm-1": 82, "symmetry": "A′", "area_percent_of_strongest": "<1", "kinetic_energy_and_motion": "Ba 47%, O 23%, Sr 22%"}, {"frequency_cm-1": 84, "symmetry": "A″", "area_percent_of_strongest": "<1", "kinetic_energy_and_motion": "Ba 82%"}, {"frequency_cm-1": 96, "symmetry": "A′", "area_percent_of_strongest": 3, "kinetic_energy_and_motion": "Ba 79%"}, {"frequency_cm-1": 103, "symmetry": "A″", "area_percent_of_strongest": "<1", "kinetic_energy_and_motion": "Ba 70%, Sr 18%"}, {"frequency_cm-1": 110, "symmetry": "A″", "area_percent_of_strongest": 3, "kinetic_energy_and_motion": "Ba 50%, Sr 24%, O 19%"}, {"frequency_cm-1": 114, "symmetry": "A′", "area_percent_of_strongest": 2, "kinetic_energy_and_motion": "Ba 69%, Sr 18%"}, {"frequency_cm-1": 121, "symmetry": "A″", "area_percent_of_strongest": 4, "kinetic_energy_and_motion": "O 46%, Ba 16%"}, {"frequency_cm-1": 123, "symmetry": "A′", "area_percent_of_strongest": 5, "kinetic_energy_and_motion": "Ba 75%"}, {"frequency_cm-1": 137, "symmetry": "A′", "area_percent_of_strongest": 3, "kinetic_energy_and_motion": "O 44%, Ba 31%"}, {"frequency_cm-1": 148, "symmetry": "A″", "area_percent_of_strongest": 23, "kinetic_energy_and_motion": "O 70%"}, {"frequency_cm-1": 154, "symmetry": "A′", "area_percent_of_strongest": 1, "kinetic_energy_and_motion": "Sr 42%, Ba 31%, O 20%"}, {"frequency_cm-1": 157, "symmetry": "A″", "area_percent_of_strongest": 2, "kinetic_energy_and_motion": "O 47%, Ba 25%, Si 18%"}, {"frequency_cm-1": 161, "symmetry": "A′", "area_percent_of_strongest": 2, "kinetic_energy_and_motion": "O 41%, Ba 20%, Sr 15%"}, {"frequency_cm-1": 163, "symmetry": "A″", "area_percent_of_strongest": 4, "kinetic_energy_and_motion": "O 70%, Si 17%; turns Si₂O₇ groups"}, {"frequency_cm-1": 183, "symmetry": "A′", "area_percent_of_strongest": 2, "kinetic_energy_and_motion": "O 41%, Ba 32%"}, {"frequency_cm-1": 192, "symmetry": "A′", "area_percent_of_strongest": 1, "kinetic_energy_and_motion": "O 67%, Si 26%; shifts Si₂O₇ groups"}, {"frequency_cm-1": 192, "symmetry": "A″", "area_percent_of_strongest": 1, "kinetic_energy_and_motion": "O 64%, Si 19%"}, {"frequency_cm-1": 194, "symmetry": "A″", "area_percent_of_strongest": 4, "kinetic_energy_and_motion": "O 69%, Mg 19%"}, {"frequency_cm-1": 199, "symmetry": "A′", "area_percent_of_strongest": 1, "kinetic_energy_and_motion": "O 66%, Si 29%; shifts Si₂O₇ groups"}, {"frequency_cm-1": 200, "symmetry": "A′", "area_percent_of_strongest": 2, "kinetic_energy_and_motion": "O 51%, Sr 30%"}, {"frequency_cm-1": 204, "symmetry": "A″", "area_percent_of_strongest": 5, "kinetic_energy_and_motion": "O 50%, Mg 40%"}, {"frequency_cm-1": 220, "symmetry": "A″", "area_percent_of_strongest": 13, "kinetic_energy_and_motion": "O 76%"}, {"frequency_cm-1": 225, "symmetry": "A′", "area_percent_of_strongest": 11, "kinetic_energy_and_motion": "O 76%"}, {"frequency_cm-1": 234, "symmetry": "A′", "area_percent_of_strongest": 10, "kinetic_energy_and_motion": "O 83%; bends Si₂O₇ groups"}, {"frequency_cm-1": 248, "symmetry": "A″", "area_percent_of_strongest": "<1", "kinetic_energy_and_motion": "O 99%; bends Si₂O₇ groups"}, {"frequency_cm-1": 253, "symmetry": "A′", "area_percent_of_strongest": 6, "kinetic_energy_and_motion": "O 75%; bends Si₂O₇ groups"}, {"frequency_cm-1": 284, "symmetry": "A″", "area_percent_of_strongest": 2, "kinetic_energy_and_motion": "O 95%; bends Si₂O₇ groups"}, {"frequency_cm-1": 290, "symmetry": "A′", "area_percent_of_strongest": "<1", "kinetic_energy_and_motion": "Mg 48%, O 37%"}, {"frequency_cm-1": 300, "symmetry": "A′", "area_percent_of_strongest": "<1", "kinetic_energy_and_motion": "O 93%; bends Si₂O₇ groups"}, {"frequency_cm-1": 314, "symmetry": "A″", "area_percent_of_strongest": 57, "kinetic_energy_and_motion": "O 89%; bends Si₂O₇ groups"}, {"frequency_cm-1": 320, "symmetry": "A′", "area_percent_of_strongest": 56, "kinetic_energy_and_motion": "O 89%; bends Si₂O₇ groups"}, {"frequency_cm-1": 342, "symmetry": "A″", "area_percent_of_strongest": 1, "kinetic_energy_and_motion": "O 53%, Mg 39%; bends Si₂O₇ groups"}, {"frequency_cm-1": 347, "symmetry": "A′", "area_percent_of_strongest": "<1", "kinetic_energy_and_motion": "O 49%, Mg 41%"}, {"frequency_cm-1": 360, "symmetry": "A′", "area_percent_of_strongest": 1, "kinetic_energy_and_motion": "O 81%, Si 16%; bends Si₂O₇ groups"}, {"frequency_cm-1": 376, "symmetry": "A′", "area_percent_of_strongest": "<1", "kinetic_energy_and_motion": "O 59%, Mg 38%"}, {"frequency_cm-1": 379, "symmetry": "A″", "area_percent_of_strongest": "<1", "kinetic_energy_and_motion": "O 57%, Mg 40%"}, {"frequency_cm-1": 419, "symmetry": "A″", "area_percent_of_strongest": "<1", "kinetic_energy_and_motion": "O 68%, Si 31%; bends Si₂O₇ groups"}, {"frequency_cm-1": 442, "symmetry": "A″", "area_percent_of_strongest": 6, "kinetic_energy_and_motion": "O 74%, Si 23%; bends Si₂O₇ groups"}, {"frequency_cm-1": 447, "symmetry": "A″", "area_percent_of_strongest": 1, "kinetic_energy_and_motion": "O 76%; bends Si₂O₇ groups"}, {"frequency_cm-1": 447, "symmetry": "A′", "area_percent_of_strongest": 2, "kinetic_energy_and_motion": "O 79%; bends Si₂O₇ groups"}, {"frequency_cm-1": 457, "symmetry": "A″", "area_percent_of_strongest": 2, "kinetic_energy_and_motion": "O 90%; bends Si₂O₇ groups"}, {"frequency_cm-1": 459, "symmetry": "A′", "area_percent_of_strongest": 5, "kinetic_energy_and_motion": "O 95%; bends Si₂O₇ groups"}, {"frequency_cm-1": 462, "symmetry": "A″", "area_percent_of_strongest": 4, "kinetic_energy_and_motion": "O 54%, Mg 33%; bends Si₂O₇ groups"}, {"frequency_cm-1": 471, "symmetry": "A′", "area_percent_of_strongest": "<1", "kinetic_energy_and_motion": "O 85%; bends Si₂O₇ groups"}, {"frequency_cm-1": 485, "symmetry": "A″", "area_percent_of_strongest": "<1", "kinetic_energy_and_motion": "O 56%, Si 27%, Mg 17%; bends Si₂O₇ groups"}, {"frequency_cm-1": 489, "symmetry": "A′", "area_percent_of_strongest": "<1", "kinetic_energy_and_motion": "O 64%, Si 22%; bends Si₂O₇ groups"}, {"frequency_cm-1": 543, "symmetry": "A″", "area_percent_of_strongest": 1, "kinetic_energy_and_motion": "O 62%, Mg 20%, Si 18%; bends Si₂O₇ groups"}, {"frequency_cm-1": 548, "symmetry": "A′", "area_percent_of_strongest": "<1", "kinetic_energy_and_motion": "O 63%, Mg 19%, Si 18%; bends Si₂O₇ groups"}, {"frequency_cm-1": 570, "symmetry": "A′", "area_percent_of_strongest": 7, "kinetic_energy_and_motion": "O 69%, Si 28%; bends Si₂O₇ groups"}, {"frequency_cm-1": 574, "symmetry": "A″", "area_percent_of_strongest": "<1", "kinetic_energy_and_motion": "O 65%, Mg 21%; bends Si₂O₇ groups"}, {"frequency_cm-1": 577, "symmetry": "A′", "area_percent_of_strongest": 3, "kinetic_energy_and_motion": "O 64%, Mg 18%, Si 17%; bends Si₂O₇ groups"}, {"frequency_cm-1": 584, "symmetry": "A′", "area_percent_of_strongest": 1, "kinetic_energy_and_motion": "O 74%, Si 16%; bends Si₂O₇ groups"}, {"frequency_cm-1": 632, "symmetry": "A′", "area_percent_of_strongest": 58, "kinetic_energy_and_motion": "Si 53%, O 46%; stretches Si–O symmetrically"}, {"frequency_cm-1": 655, "symmetry": "A′", "area_percent_of_strongest": 10, "kinetic_energy_and_motion": "Si 52%, O 47%; stretches Si–O symmetrically"}, {"frequency_cm-1": 826, "symmetry": "A′", "area_percent_of_strongest": "<1", "kinetic_energy_and_motion": "O 86%; stretches Si–O"}, {"frequency_cm-1": 829, "symmetry": "A″", "area_percent_of_strongest": "<1", "kinetic_energy_and_motion": "O 86%; stretches Si–O"}, {"frequency_cm-1": 890, "symmetry": "A′", "area_percent_of_strongest": 100, "kinetic_energy_and_motion": "O 79%, Si 21%; stretches Si–O symmetrically"}, {"frequency_cm-1": 894, "symmetry": "A′", "area_percent_of_strongest": 40, "kinetic_energy_and_motion": "O 77%, Si 22%; stretches Si–O symmetrically"}, {"frequency_cm-1": 900, "symmetry": "A″", "area_percent_of_strongest": 1, "kinetic_energy_and_motion": "O 58%, Si 42%; stretches Si–O antisymmetrically"}, {"frequency_cm-1": 907, "symmetry": "A″", "area_percent_of_strongest": 2, "kinetic_energy_and_motion": "O 56%, Si 44%; stretches Si–O antisymmetrically"}, {"frequency_cm-1": 912, "symmetry": "A′", "area_percent_of_strongest": 2, "kinetic_energy_and_motion": "O 56%, Si 44%; stretches Si–O antisymmetrically"}, {"frequency_cm-1": 955, "symmetry": "A″", "area_percent_of_strongest": 1, "kinetic_energy_and_motion": "O 61%, Si 39%; stretches Si–O antisymmetrically"}, {"frequency_cm-1": 963, "symmetry": "A′", "area_percent_of_strongest": "<1", "kinetic_energy_and_motion": "O 61%, Si 39%; stretches Si–O antisymmetrically"}, {"frequency_cm-1": 966, "symmetry": "A″", "area_percent_of_strongest": "<1", "kinetic_energy_and_motion": "O 58%, Si 42%; stretches Si–O antisymmetrically"}, {"frequency_cm-1": 974, "symmetry": "A′", "area_percent_of_strongest": 4, "kinetic_energy_and_motion": "O 53%, Si 47%; stretches Si–O antisymmetrically"}, {"frequency_cm-1": 978, "symmetry": "A′", "area_percent_of_strongest": 13, "kinetic_energy_and_motion": "O 54%, Si 46%; stretches Si–O antisymmetrically"}, {"frequency_cm-1": 987, "symmetry": "A″", "area_percent_of_strongest": "<1", "kinetic_energy_and_motion": "O 79%, Si 21%; stretches Si–O antisymmetrically"}, {"frequency_cm-1": 988, "symmetry": "A′", "area_percent_of_strongest": "<1", "kinetic_energy_and_motion": "O 79%, Si 20%; stretches Si–O antisymmetrically"}], "optical_modes_by_where_symmetry_allows_them": {"Raman and infrared": "38A′ + 31A″"}, "mean_electronic_permittivity": 2.8}, "structure": {"cell": {"a": 11.496, "b": 11.617, "c": 5.345, "beta": 90.53}, "sites": [["Ba", "2a", 0, 0, 0], ["Ba", "4b", 0.1613, 0.3345, 0.9776], ["Sr", "2a", 0.3289, 0, 0.9949], ["Mg", "4b", 0.413, 0.2492, 0.4835], ["Si", "2a", 0.5185, 0, 0.4359], ["Si", "2a", 0.7974, 0, 0.4444], ["Si", "4b", 0.1694, 0.1354, 0.5338], ["O", "2a", 0.1695, 0, 0.6394], ["O", "2a", 0.5114, 0, 0.7358], ["O", "2a", 0.6583, 0, 0.3515], ["O", "2a", 0.8015, 0, 0.7447], ["O", "4b", 0.0522, 0.191, 0.6547], ["O", "4b", 0.173, 0.1354, 0.2332], ["O", "4b", 0.2819, 0.191, 0.6767], ["O", "4b", 0.3521, 0.3863, 0.3103], ["O", "4b", 0.4649, 0.1132, 0.2949]], "relaxed_in": "r²SCAN", "starting_structure": "a calculated one from the Materials Project"}, "ground_state": {"method": "r²SCAN", "program": "dft", "energy_above_hull_meV_per_atom": 1, "magnetic_order": "none"}, "notes_on_the_results": {"notes": ["In the vibration at 890 cm⁻¹, with the largest move of an atom taken as 0.1 Å, the first-order changes of length include −0.06 to +0.12 Å for Si–O (1.60 to 1.67 Å long, and changing most at 1.63), −0.07 to −0.01 Å for Mg–O (1.95 to 1.97 Å long), −0.05 to 0.00 Å for Sr–O (2.52 to 2.84 Å long, and changing most at 2.52) and −0.05 to 0.00 Å for Ba–O (2.65 to 2.95 Å long, and changing most at 2.65).", "For the three strongest lines, the sites with at least 15% of the kinetic energy are: O8 (32%) and O9 (26%) in the A′ line at 890 cm⁻¹; Si1 (22%) and Si2 (22%) in the A′ line at 632 cm⁻¹; O6 (51%) in the A″ line at 314 cm⁻¹. An element's sites are numbered in the structure's order.", "Polar modes are given at their transverse frequencies, with only the Raman area that is scattered within about 15 cm⁻¹ of those. Their longitudinal and oblique waves scatter at other frequencies, up to 1059 cm⁻¹, and are left out of the lines, the total and the shares."]}, "run_times": {"this_property": ["r²SCAN DFPT Γ-point phonons, permittivity and Born charges with their ground state (24 atoms, 24 k-points, further k-points of its own for the field's response): 73 s on 16 vCPUs (AMD EPYC).", "r²SCAN DFPT Raman tensors and χ⁽²⁾ with their ground state (24 atoms, 12 k-points, 36-point k-mesh for the density and further k-points of its own for the field's response): 90 s on 16 vCPUs (Intel Xeon).", "Together these used 43 vCPU-minutes."]}}